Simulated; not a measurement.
{"formula": "SrCaSeS", "space_group": "R3m", "property": "phonon spectrum", "method": {"name": "harmonic phonons by finite displacements in r²SCAN+rVV10", "program": "The DFT code for the forces and phonopy 4.13 for the interpolation, with our own scripts for the force constants and sums", "known_error": "In our tests of r²SCAN on insulators without moments, the highest optical frequency at Γ, without any longitudinal shift, was typically 1.3% from the measured one (91 crystals) and the entropy at 298 K 1.2% (62), with nine in ten within about 6 and 4%, but one soft polar mode was 30% too low."}, "notes": ["The force constants are from frozen waves at 8 distinct wavevectors, on a superlattice that is at least 16 Å across.", "The LO–TO splitting is from Born charges and ε∞ found by perturbation theory with r²SCAN.", "The optical frequencies at Γ are without the shift of the longitudinal modes.", "The sums over the modes are given whether or not the crystal survives to each temperature, and leave out anharmonicity and thermal expansion.", "An instability between the calculated wavevectors could be missed, as could a weak one to a uniform strain.", "The Debye temperature is that of a Debye spectrum with the same mean frequency, and can lie far from the usual one, which rests on the sound waves.", "The dispersion's lines are in the reciprocal axes of the conventional cell, and run from Γ up to the wave that doubles the primitive cell. A point with * is interpolated, which is least sure for the lowest branches, and can make a real mode imaginary. At ζ = 0 the longitudinal modes have their shift for that direction.", "Wavevectors q are in the reciprocal axes of the conventional cell.", "The remaining notes are on the crystal's structure and ground state.", "The gap in r²SCAN+rVV10 is typically 20 to 30% too narrow, by our tests."], "structure": {"cell": {"a": 4.212, "c": 20.676}, "sites": [["Sr", "3a", 0, 0, 0], ["Ca", "3a", 0, 0, 0.4944], ["Se", "3a", 0, 0, 0.2425], ["S", "3a", 0, 0, 0.7513]], "relaxed_in": "r²SCAN+rVV10", "starting_structure": "a calculated one from the Alexandria database"}, "values": {"has_imaginary_modes": false, "highest_frequency_cm-1": 300, "optical_frequencies_at_gamma_cm-1": [124, 124, 151, 151, 159, 201, 201, 219, 239], "highest_longitudinal_frequency_at_gamma_cm-1": 300, "frequencies_at_zone_boundary_cm-1": {"q = (0, 0, 3/2)": [69, 69, 90, 90, 102, 133, 160, 160, 202, 202, 236, 300], "q = (0, 1/2, 1)": [84, 84, 117, 127, 138, 154, 158, 183, 204, 208, 230, 237], "q = (1/2, 0, 1/2)": [87, 104, 121, 124, 144, 158, 164, 180, 202, 203, 216, 243]}, "dispersion_cm-1": {"(ζ, 0, 0)": {"ζ = 0": [0, 0, 0, 124, 127, 151, 155, 159, 201, 219, 239, 288], "ζ = 3/8*": [83, 99, 118, 118, 141, 149, 163, 183, 200, 203, 216, 258], "ζ = 3/4": [64, 64, 95, 123, 141, 154, 155, 186, 196, 203, 236, 245], "ζ = 9/8*": [54, 67, 90, 98, 114, 149, 160, 166, 201, 201, 239, 283], "ζ = 3/2": [84, 84, 117, 127, 138, 154, 158, 183, 204, 208, 230, 237]}, "(ζ, ζ, 0)": {"ζ = 0": [0, 0, 0, 124, 127, 151, 155, 159, 201, 219, 239, 288], "ζ = 1/6*": [69, 88, 106, 126, 131, 147, 164, 179, 198, 206, 221, 266], "ζ = 1/4": [93, 105, 110, 135, 146, 149, 175, 180, 196, 211, 214, 241], "ζ = 1/3*": [99, 108, 116, 137, 147, 150, 177, 189, 193, 209, 223, 223], "ζ = 1/2": [84, 84, 117, 127, 138, 154, 158, 183, 204, 208, 230, 237]}, "(0, 0, ζ)": {"ζ = 0": [0, 0, 0, 124, 124, 151, 151, 187, 201, 201, 223, 300], "ζ = 3/8*": [21, 21, 31, 120, 120, 153, 153, 180, 201, 201, 226, 300], "ζ = 3/4*": [41, 41, 60, 110, 110, 156, 156, 164, 202, 202, 231, 300], "ζ = 9/8*": [59, 59, 86, 98, 98, 145, 159, 159, 202, 202, 235, 300], "ζ = 3/2": [69, 69, 90, 90, 102, 133, 160, 160, 202, 202, 236, 300]}}, "density_of_states": {"bin_width_cm-1": 20, "percent_of_modes": [0, 0, 1, 4, 11, 10, 10, 15, 9, 11, 17, 6, 4, 2, 1]}, "mean_frequency_cm-1": 159, "mean_frequency_by_element_cm-1": {"Sr": 125, "Ca": 176, "Se": 131, "S": 204}, "debye_temperature_of_the_mean_frequency_K": 305, "widest_gap_cm-1": 0, "zero_point_energy_meV_per_atom": 29.6, "vibrational_free_energy_meV_per_atom": {"50 K": 29, "100 K": 26, "200 K": 7, "298 K": -24, "600 K": -159, "1000 K": -398}, "vibrational_entropy_J_per_K_mol_atoms": {"50 K": 3.0, "100 K": 11.1, "200 K": 24.7, "298 K": 33.9, "600 K": 50.9, "1000 K": 63.5}, "isochoric_heat_capacity_J_per_K_mol_atoms": {"50 K": 7.0, "100 K": 16.4, "200 K": 22.2, "298 K": 23.6, "600 K": 24.6, "1000 K": 24.8}, "isochoric_specific_heat_at_298_K_J_per_g_K": 0.396, "mean_on_site_force_constant_N_per_m": {"Sr": 90, "Ca": 78, "Se": 87, "S": 82}, "rms_displacement_along_one_axis_at_298_K_Å": {"Sr": 0.09, "Ca": 0.094, "Se": 0.09, "S": 0.091}, "rms_displacement_along_one_axis_at_0_K_Å": {"Sr": 0.042, "Ca": 0.051, "Se": 0.043, "S": 0.053}, "rms_displacement_by_axis_at_298_K_Å": {"Sr": {"c": 0.092, "perpendicular to c": 0.09}, "Ca": {"c": 0.092, "perpendicular to c": 0.095}, "Se": {"c": 0.089, "perpendicular to c": 0.09}, "S": {"c": 0.091, "perpendicular to c": 0.091}}}, "ground_state": {"method": "r²SCAN+rVV10", "program": "dft", "energy_above_hull_meV_per_atom": 30, "magnetic_order": "none"}, "notes_on_the_results": {"notes": ["The zone's boundary is listed only where a wave doubles the cell. The softest mode there has 57% of its kinetic energy on Sr and 38% on Se, and moves the atoms mostly perpendicular to c. Sr moves furthest.", "The spectrum has no gap wider than 6 cm⁻¹."]}, "run_times": {"this_property": ["r²SCAN+rVV10 single point, 9 runs (4 atoms, 256 k-points): 12 to 20 s each on 4 vCPUs (AMD EPYC), summing to 2.6 min.", "r²SCAN+rVV10 single point, 48 runs: from 8 s (8 atoms, 128 k-points) to 26 s (16 atoms, 64 k-points) on 16 vCPUs, summing to 12 min.", "r²SCAN DFPT permittivity and Born charges with their ground state (4 atoms, 108 k-points, further k-points of its own for the field's response): 21 s on 4 vCPUs (AMD EPYC).", "phonopy, phonon spectrum and thermal properties from given force constants (4 atoms): 2 s on 4 vCPUs (Intel Xeon).", "phonopy, phonon density of states from given force constants (4 atoms): 2 s on 4 vCPUs (Intel Xeon).", "phonopy, phonon dispersion from given force constants (4 atoms): 1 s on 4 vCPUs (Intel Xeon).", "Together these used 3.3 vCPU-hours."]}}